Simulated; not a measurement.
{"formula": "TiNbMn4", "space_group": "R3m", "property": "optical response and colour of a metal", "method": {"name": "r²SCAN", "program": "dft", "known_error": "In our tests on 21 metals, its reflectance near 633 nm missed the measured one by 4 percentage points in the median, but by 19 to 28 in copper, TiN and AuAl₂, and in an earlier test by 38 in VN."}, "notes": ["The spectrum is that of independent particles, without local fields or spin–orbit coupling. The free electrons' damping isn't calculated, but taken as 0.1 eV. The transitions between bands are smeared by 0.1 eV, and their lifetimes, which would smooth peaks and dips, are left out.", "A reflectance is a flat surface's at normal incidence, and the colour is that of its mirror reflection in daylight. They and ε are means over polarisations. The film is free-standing and has that mean ε, and the sunlight is AM1.5G. The sphere is far smaller than the wavelength, and a value for a range is a mean over photon energy. The dip is the lowest clear local minimum from 390 to 750 nm, and its place is only rough.", "These are the figures of the magnetic order that is given, and can change much with that order. The plasma energy and colour can be far off if the moments are false.", "The lowest plasmon is taken as the first energy at which ε₁ rises through zero with an ε₂ under 2, or under 5 if that zero is sharp. The strongest peak of energy loss can lie far higher. Over 8 eV ε₁ often grazes zero, so the plasmon can be many eV wide, and another zero could have counted. Its energy hasn't been tested against measurement.", "The remaining notes are on the crystal's structure and ground state.", "r²SCAN can give a metal moments that are too large, or that the real one lacks, and can choose the wrong order."], "caution": "The crystal's structure or ground state is in some doubt; see the notes after the results.", "values": {"unscreened_plasma_energy_of_free_electrons_eV": 3.29, "least_unscreened_plasma_energy_over_polarisations_eV": 2.93, "polarisation_of_plasmon_and_onset": "along c", "lowest_plasmon_eV": 9.6, "interband_onset_eV": null, "reflectance_percent": {"450 nm": 54, "550 nm": 60, "633 nm": 59, "650 nm": 59}, "permittivity_at_633_nm": {"ε1": 3.0, "ε2": 30}, "dip_in_reflectance": {"wavelength_nm": 400, "reflectance_percent": 53}, "interband_ε2": {"0.5 eV": 54, "0.75 eV": 45, "1 eV": 42, "1.25 eV": 32, "1.5 eV": 37, "2 eV": 29, "3 eV": 20, "5 eV": 9.6}, "colour_CIELAB": {"L*": 81, "a*": -2, "b*": 4, "C*": 4}, "sunlight_absorbed_by_an_opaque_piece_percent": 41, "daylight_through_a_10_nm_film_percent": 15, "width_of_hyperbolic_range_eV": 0.0, "absorption_of_a_small_sphere_in_water_um2_per_um3": {"400 to 700 nm": 11, "700 to 1350 nm": 3.6}, "mean_interband_ε2_from_800_to_2500_nm": 41}, "structure": {"cell": {"a": 5.013, "c": 11.648}, "sites": [["Ti", "3a", 0, 0, 0], ["Nb", "3a", 0, 0, 0.2528], ["Mn", "3a", 0, 0, 0.6276], ["Mn", "9b", 0.1669, 0.8331, 0.4606]], "relaxed_in": "r²SCAN", "starting_structure": "a calculated one from the Alexandria database"}, "ground_state": {"method": "r²SCAN", "program": "dft", "energy_above_hull_meV_per_atom": 29, "magnetic_order": "ferrimagnetic", "kind_of_order_is_decided_in_this_method": false}, "notes_on_the_results": {"notes": ["The free electrons' plasma energy is 3.29 eV (2.9 across c and 3.9 along c). The plasmon is given for light polarised along c, where the crystal conducts best. That polarisation's ε₁ first rises through zero at 0.68 eV, but with an ε₂ of 50 that is too damped to count as a plasmon. The lowest zero that is sharp, or has little loss, is the plasmon at 9.60 eV.", "For light polarised along c, the ε₂ of the transitions between bands is already over 1 at 0.3 eV, the lowest energy that is looked at, so no onset is given. A clear window, in which it stays under 1 just above the plasmon, is looked for only where the plasmon lies under 5 eV.", "At 633 nm, depending on the polarisation, it reflects 59% across c and 57% along c, a contrast of 2 points.", "The absorption of a small sphere of it in water has no strong, clear peak between 0.5 and 5 eV, but rises to 50 μm² per μm³ by 5 eV. The sphere's plasmon needs ε₁ near −3.5 and a small ε₂.", "From 3.16 eV to 3.54 eV, ε₁ is negative for one polarisation and positive for another, and that is the widest of several such stretches. But to count as hyperbolic it has to be larger in size than ε₂ in both, and no such range is 0.05 eV wide. Within that stretch it comes nearest at 3.22 eV, where ε is −1.0 + 22i across c and 0.89 + 19i along c.", "The remaining notes are on the crystal's structure and ground state.", "The crystal's relaxation began in space group F-43m with 6 atoms in the primitive cell, and didn't keep that symmetry.", "The magnetic order is undecided, since the lowest states are too close to rank with confidence."]}, "run_times": {"this_property": ["r²SCAN single point with independent-particle optics (6 atoms, 10×10×10 k-mesh, 102 bands, k·p interpolation between the k-points, spin-polarised): 3.3 min on 4 vCPUs (AMD EPYC)."]}}